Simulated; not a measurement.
{"formula": "C9H16N2O3", "space_group": "P-1", "property": "refractive index and optical absorption", "method": {"name": "r²SCAN+rVV10 by independent particles, moved to HSE06's gap, without excitons, local fields, phonons or spin–orbit coupling", "program": "dft", "known_error": "In our tests on three crystals of molecules or rare-gas atoms the refractive index was 6 to 9% too high, partly because their relaxed cells are denser than the measured ones."}, "notes": ["Local fields, which are strong in a molecule or a molecular ion, would lower the index most along its bonds, and can halve the birefringence, though they hardly changed a carbonate's.", "The onsets rest on HSE06's gap, which is too narrow in such crystals, and leave out excitons, which lower a real edge and so take back much of that error, or reverse it. In our two tests, that gap lay 0.3 and 0.4 eV above the measured edge of absorption.", "Coordinates of k are in the reciprocal axes of the conventional cell.", "The remaining notes are on the crystal's structure and ground state.", "In a crystal of molecules, the gap in r²SCAN+rVV10 was typically 35 to 45% narrower than by G₀W₀ in our tests."], "values": {"refractive_index_at_long_wavelengths": 1.62, "electronic_permittivity": 2.62, "refractive_index_at_589_nm": 1.64, "refractive_index_at_589_nm_by_polarisation": {"at 52° from a": 1.54, "at 38° from a": 1.67, "at 37° from b": 1.69}, "birefringence_at_long_wavelengths": 0.14, "birefringence_at_589_nm": 0.151, "abbe_number": 49, "onset_of_direct_absorption_at_1_per_μm_eV": 5.45, "onset_above_band_gap_eV": 0.11, "onset_of_direct_absorption_at_10_per_μm_eV": 5.91, "direct_absorption_at_589_nm_per_μm": 0, "efficiency_of_an_ideal_solar_cell_0.5_μm_thick_by_direct_absorption_percent": 0.0}, "structure": {"cell": {"a": 6.824, "b": 8.034, "c": 9.302, "alpha": 74.74, "beta": 78.86, "gamma": 80.87}, "sites": [["C", "2i", 0.0761, 0.0514, 0.2755], ["C", "2i", 0.0798, 0.1703, 0.7276], ["C", "2i", 0.0995, 0.7089, 0.8974], ["C", "2i", 0.1328, 0.3502, 0.6825], ["C", "2i", 0.1583, 0.025, 0.8227], ["C", "2i", 0.1877, 0.764, 0.4392], ["C", "2i", 0.3176, 0.001, 0.916], ["C", "2i", 0.3486, 0.8523, 0.4715], ["C", "2i", 0.3529, 0.4054, 0.1991], ["H", "2i", 0.0339, 0.3543, 0.0924], ["H", "2i", 0.0003, 0.4441, 0.6973], ["H", "2i", 0.1307, 0.7035, 1.0091], ["H", "2i", 0.0832, 0.7149, 0.5411], ["H", "2i", 0.1727, 0.1329, 0.2995], ["H", "2i", 0.1992, 0.3813, 0.563], ["H", "2i", 0.2302, 0.6456, 0.8362], ["H", "2i", 0.2423, 0.3642, 0.7485], ["H", "2i", 0.255, 0.6549, 0.3898], ["H", "2i", 0.2671, 0.935, 0.0331], ["H", "2i", 0.2864, 0.9632, 0.52], ["H", "2i", 0.3588, 0.1266, 0.9158], ["H", "2i", 0.4362, 0.7594, 0.5503], ["H", "2i", 0.4513, 0.9202, 0.8763], ["H", "2i", 0.4529, 0.8988, 0.3688], ["H", "2i", 0.4899, 0.413, 0.9264], ["O", "2i", 0.2678, 0.3398, 0.3286], ["O", "2i", 0.3633, 0.3466, 0.0833], ["O", "2i", 0.4388, 0.5519, 0.1815], ["N", "2i", 0.0591, 0.8896, 0.8179], ["N", "2i", 0.0658, 0.8815, 0.3316]], "relaxed_in": "r²SCAN+rVV10", "starting_structure": "a measured one from the Crystallography Open Database"}, "ground_state": {"method": "r²SCAN+rVV10", "program": "dft", "energy_above_hull_meV_per_atom": 112, "magnetic_order": "none"}, "notes_on_the_results": {"notes": ["Every transition is moved up by 1.28 eV, which makes the least direct gap 5.44 eV, as in HSE06. The band gap in HSE06 is 5.35 eV, and without phonons nothing is absorbed between the two.", "The transition across r²SCAN+rVV10's least direct gap, at the zone-boundary point k = (0, 0, 0.5), is weak: its Kane energy 2|p|²/m is 0.16 eV, as a mean over polarisations. The first transition at that point whose mean Kane energy is 1 eV or more lies 0.61 eV higher.", "Some polarisation reaches 1 per μm at 5.44 eV, and at 6.68 eV all of them do, a spread of 1.23 eV. The first polarisation lies at 38° from a and the last at 52° from c, 87° apart. In between, the strongest absorption falls back to 2.0 per μm, at 5.82 eV.", "Up to 12 eV, the mean ε₂, smoothed by 0.1 eV, has peaks of 1.6 at 6.2 eV, 2.8 at 7.5 eV, 1.8 at 8.6 eV and 1.4 at 9.7 eV.", "The remaining notes are on the crystal's structure and ground state.", "Its volume ends 7% smaller than in the measured structure from which it began. The calculation leaves out thermal and zero-point expansion."]}, "run_times": {"this_property": ["HSE06 single point with band energies (60 atoms, 12 k-points, bands at 6 k-points): 18 s on 16 vCPUs (AMD EPYC).", "r²SCAN+rVV10 single point with independent-particle optics (60 atoms, 45 k-points, 208 bands, k·p interpolation between the k-points): 74 s on 16 vCPUs (AMD EPYC).", "r²SCAN+rVV10 single point with independent-particle optics (60 atoms, 45 k-points, 1 k-point for the optics, 85 empty bands): 25 s on 16 vCPUs (Intel Xeon).", "Together these used 31 vCPU-minutes."]}}